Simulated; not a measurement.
{"formula": "ZnRh2Se4", "space_group": "Fd-3m", "property": "self-trapping of a carrier as a small polaron", "of": {"carrier": "hole"}, "method": {"name": "r²SCAN supercell at one k-point, searched from several distortions in PBEsol, with the carrier's self-interaction avoided by taking its energy from an orbital of the distorted, neutral cell and its forces from a run with a twentieth of it", "program": "VASP 6.6.1, with our DFT code for the permittivities", "known_error": "In 34 cases in oxides and halides, of which only three were free holes, it agreed with measurement on whether a carrier traps itself."}, "notes": ["A starting distortion around a single atom was calculated for Rh and Se, and for no other element. Much of the valence-band top lies on Rh."], "values": {"trapping_energy_eV": 0.0}, "structure": {"origin_choice": 2, "cell": {"a": 10.454}, "sites": [["Zn", "8a", 0.125, 0.125, 0.125], ["Rh", "16d", 0.5, 0.5, 0.5], ["Se", "32e", 0.2623, 0.2623, 0.2623]], "relaxed_in": "r²SCAN", "starting_structure": "a calculated one, made by putting other elements into a structure from the Materials Project or the Crystallography Open Database and relaxing it with the learned potential PET-OMat"}, "ground_state": {"method": "r²SCAN", "program": "our DFT code", "energy_above_hull_meV_per_atom": 5, "magnetic_order": "none"}, "notes_on_the_results": {"notes": ["The supercell has 56 atoms, and its images lie 10.5 Å apart. In that cell, at one mean-value k-point, away from Γ, VASP relaxed five starting distortions with PBEsol, in which none bound the hole, and then the likeliest of them with r²SCAN. In r²SCAN, at that k-point, the undistorted cell's highest filled orbital is 58% on Rh and 40% on Se, counting only what lies within spheres about the atoms.", "No self-trapped hole was found. From the likeliest starting structure it spread too far to count as localised in both functionals, even when the forces that it exerts on the atoms were artificially increased. So the trapping energy is given as 0. A large polaron, wider than the cell, isn't ruled out.", "The remaining notes are on the crystal's structure and ground state.", "At its size, the gap in r²SCAN is typically 20 to 40% too narrow, by our tests, and can be under half the real one."]}, "run_times": {"this_property": ["Our DFT code, r²SCAN single point (14 atoms, 3×3×3 k-mesh): 6 s on 4 vCPUs (AMD EPYC).", "Our DFT code, r²SCAN DFPT Γ-point phonons, permittivity and Born charges with their ground state (14 atoms, 5×5×5 k-mesh, further k-points of its own for the field's response): 72 s on 16 vCPUs (AMD EPYC)."]}}